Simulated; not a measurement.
{"material": "amorphous Nb₄₇Ti₃₈Si₁₅ oxide", "nominal_atomic_percent": {"Nb": 14.53, "O": 69.09, "Si": 4.64, "Ti": 11.75}, "how_its_cells_were_made": "The learned potential PET-MAD-S 1.6 cooled 6 melts of about 99 atoms (starting temperature 3300 to 4200 K) at 72 to 93 K/ps, with its pressure corrected to DFT's, to 45% of their starting temperature, and then to 300 K in a few ps. VASP, in r²SCAN+rVV10 without spin, then relaxed each glass's atoms and volume at 0 K. Springs kept the hot anions from pairing. So fast a quench leaves more disorder than a real glass has, and the composition may really crystallise or unmix.", "cells": 6, "density": {"method": "The volume that VASP's r²SCAN+rVV10 gave after the learned potential's quench.", "known_error": "It was 4% from the measured density (root mean square) in 45 oxide glasses and dense films.", "g_per_cm3": 3.86}, "thermal_conductivity": {"method": "Calculated by the harmonic theory of Allen and Feldman, in r²SCAN+rVV10 without spin, by our plane-wave PAW DFT code. That relaxed each cell's atoms again at its volume, to 0.003 eV/Å, and found its force constants by perturbation theory, at 500 eV and Γ. They were interpolated to 4×4×4 wavevectors, with the long-ranged forces of the Born charges. A mode's diffusivity sums its couplings to the others by the heat flux, and we gave that sum's delta function a Gaussian's standard deviation of 1.2 to 1.3 meV, which is four spacings of the lower half of the modes. The modes have Bose–Einstein statistics, and the structure is frozen at every temperature. Anharmonicity, the long free paths of sound waves, any electrons' heat and a film's interfaces are left out.", "known_error": "It usually reads low, and it failed its check on films. For about 55 bulk oxide glasses at room temperature, it gave a median 0.8 of the measured value, and 0.65 to 1.1 for eight in ten. About a quarter of those were measured as diffusivities, which we multiplied by our own heat capacities. For 19 oxide and nitride films the median was 0.8 too, but that range was 0.5 to 1.6, and it predicted the changes between one laboratory's films no better than assuming none. In–Zn and In–Ga–Zn oxides read 0.45 to 0.75, and no oxide of Hf or Zr could be checked. Other temperatures are nearly unchecked, and the cold values can be much lower still, as Si₃N₄'s was at 100 K.", "numerical_tests": "In tests on three to fourteen oxide cells each, other k-points, a higher cutoff or HSE06 moved the value at 300 K by under 2%. Twice the atoms moved Al₂O₃'s by 2%, and SiO₂'s by −1 ± 8%. VASP's force constants, with our own sum, agreed within 3% in two cells.", "cautions": ["Some of these results are doubtful; see the notes after them."], "at_300_k_w_per_m_k": 0.843, "its_standard_error_over_the_cells": 0.02, "by_cell_at_300_k_w_per_m_k": {"1": 0.861, "2": 0.884, "3": 0.836, "4": 0.787, "5": 0.905, "6": 0.787}, "thermal_diffusivity_at_300_k_mm2_per_s": 0.387, "by_temperature_w_per_m_k": {"100 K": 0.418, "150 K": 0.58, "200 K": 0.695, "250 K": 0.78, "300 K": 0.843, "400 K": 0.927, "500 K": 0.976, "600 K": 1.01}, "notes_on_the_results": {"cautions": ["In cell 1, some interpolated modes away from Γ are imaginary, and are left out."]}}, "minimum_thermal_conductivity": {"method": "Cahill and Pohl's formula, for comparison, with the speeds of sound from Voigt's averages of VASP's r²SCAN+rVV10 elastic constants. For those a learned potential proposed how the ions follow a strain.", "known_error": "For about 75 oxides and nitrides, the value at 300 K was a median 1.0 times the measured one, and 0.7 to 1.6 for eight in ten. Such cells' Young's moduli average about a fifth under the measured ones, so the speeds are probably a tenth low.", "longitudinal_and_transverse_speeds_km_per_s": [5.23, 2.85], "at_300_k_w_per_m_k": 0.96, "at_high_temperature_w_per_m_k": 1.1}, "thermodynamics": {"method": "Our harmonic sums over the same r²SCAN+rVV10 modes of our DFT code, at constant volume.", "known_error": "They weren't checked against measurements. They leave out anharmonicity, expansion, the glass transition and the configurational entropy.", "heat_capacity_j_per_g_k": {"100 K": 0.221, "150 K": 0.341, "200 K": 0.436, "250 K": 0.509, "300 K": 0.564, "400 K": 0.64, "500 K": 0.685, "600 K": 0.714}, "vibrational_entropy_at_300_k_j_per_k_and_mole_of_atoms": 18.0, "zero_point_energy_mev_per_atom": 77.6}, "vibrations": {"method": "Our sums over the same harmonic r²SCAN+rVV10 modes and Allen–Feldman diffusivities of our DFT code, with the cells pooled. A participation ratio is 1 where all atoms share a mode's energy equally.", "known_error": "They weren't checked against measurements. In four cells of various glasses, VASP's wavenumbers agreed within about 5 cm⁻¹ (root mean square). So small a cell describes the lowest band poorly, and overstates a localised mode's participation ratio.", "columns": ["per cent of the modes", "their mean diffusivity in mm²/s", "per cent of the conductivity at 300 K", "their mean participation ratio at Γ", "per cent of the infrared intensity at Γ, by the Born charges of every cell"], "by_wavenumber_per_cm": {"0 to 100": [7.4, 0.709, 18.9, 0.34, 0.7], "100 to 200": [15.6, 0.474, 25.7, 0.43, 4.0], "200 to 300": [17.6, 0.388, 22.0, 0.45, 10.5], "300 to 400": [14.6, 0.308, 13.1, 0.42, 13.0], "400 to 500": [11.3, 0.245, 7.0, 0.34, 13.7], "500 to 600": [9.6, 0.241, 4.8, 0.28, 18.0], "600 to 700": [8.2, 0.268, 3.8, 0.28, 17.3], "700 to 800": [4.3, 0.326, 1.9, 0.23, 9.0], "800 to 900": [4.6, 0.34, 1.7, 0.21, 6.7], "900 to 1000": [4.3, 0.233, 0.8, 0.15, 3.9], "1000 to 1100": [2.2, 0.171, 0.2, 0.08, 2.7], "1100 to 1200": [0.1, 0.063, 0.0, 0.02, 0.3], "1200 to 1300": [0.1, 0.023, 0.0, 0.02, 0.1]}}, "dielectric_response": {"method": "Perturbation theory in r²SCAN+rVV10 by our DFT code, on a shifted 2×2×2 mesh, with the ions' part from the harmonic modes at Γ. One soft mode can dominate that part in a cell, so these are medians over every cell.", "known_error": "These weren't themselves checked against measurements. In 356 oxide cells both constants were a median 2% above those of a method in VASP, whose static constant erred by about 25% against measured oxides. That one was 1.6 to 1.8 times too high for five of nine films with much La or Zr, and only 0.4 to 0.6 of the four highest measured constants, those of Nb₂O₅, SrTa₂O₆, LaLuO₃ and a bismuth borate.", "electronic_dielectric_constant": 4.37, "static_dielectric_constant": 19.9, "mean_born_charges_e": {"Nb": 6.09, "O": -2.41, "Si": 4.07, "Ti": 5.09}}, "run_times": ["r²SCAN+rVV10 relaxation, perturbation theory with a field and Allen–Feldman sums in our DFT code, 6 runs (97 to 104 atoms): 480 to 664 s each on 16 vCPUs (AMD EPYC)."]}